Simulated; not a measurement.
{"formula": "CsRbIn2I6", "space_group": "R3", "property": "electric field gradients and quadrupole couplings", "method": {"name": "r²SCAN+rVV10", "program": "dft", "known_error": "In our tests on 74 crystals, 83 quadrupole couplings of various elements lay typically 10% from the measured ones, and within 25% four times in five, though small ones can be far off."}, "notes": ["The gradients are for atoms at rest. Vzz is the tensor's principal value of largest size. A coupling is the size of eQVzz/h, for the isotope's tabulated quadrupole moment Q (Stone, IAEA, INDC(NDS)-0833, 2021). A site's number counts its element's sites in the structure's order.", "Spin–orbit coupling is left out, which can move the gradients at and beside In and I. In our tests it moved some heavy elements' by next to nothing, and Bi's in Bi₂Se₃ by over half."], "caution": "The crystal's structure or ground state is in some doubt; see the notes after the results.", "structure": {"cell": {"a": 8.686, "c": 20.298}, "sites": [["Cs", "3a", 0, 0, 0], ["Rb", "3a", 0, 0, 0.4945], ["In", "3a", 0, 0, 0.2521], ["In", "3a", 0, 0, 0.7526], ["I", "9b", 0.0197, 0.4536, 0.002], ["I", "9b", 0.1096, 0.7551, 0.8364]], "relaxed_in": "r²SCAN+rVV10", "starting_structure": "a calculated one from the Alexandria database"}, "values": {"sites": {"Cs": {"Vzz_1e21_V_per_m2": 2.02, "asymmetry": 0.0, "isotope": "133Cs", "quadrupole_coupling_size_MHz": 0.168, "highest_NQR_line_MHz": 0.036}, "Rb": {"Vzz_1e21_V_per_m2": 1.2, "asymmetry": 0.0, "isotope": "87Rb", "quadrupole_coupling_size_MHz": 3.88, "highest_NQR_line_MHz": 1.94}, "In1": {"Vzz_1e21_V_per_m2": 0.096, "asymmetry": 0.0, "isotope": "115In", "quadrupole_coupling_size_MHz": 1.8, "highest_NQR_line_MHz": 0.3}, "In2": {"Vzz_1e21_V_per_m2": 1.35, "asymmetry": 0.0, "isotope": "115In", "quadrupole_coupling_size_MHz": 25.3, "highest_NQR_line_MHz": 4.22}, "I1": {"Vzz_1e21_V_per_m2": 43.3, "asymmetry": 0.05, "Vzz_axis": "towards a neighbouring In", "isotope": "127I", "quadrupole_coupling_size_MHz": 720, "highest_NQR_line_MHz": 216}, "I2": {"Vzz_1e21_V_per_m2": 42.1, "asymmetry": 0.04, "Vzz_axis": "towards a neighbouring In", "isotope": "127I", "quadrupole_coupling_size_MHz": 700, "highest_NQR_line_MHz": 210}}}, "ground_state": {"method": "r²SCAN+rVV10", "program": "dft", "energy_above_hull_meV_per_atom": 33, "magnetic_order": "none"}, "notes_on_the_results": {"notes": ["By Löwdin's projections, I1's p orbital along the axis of Vzz holds 1.54 electrons, and the two across it 1.89 each on average; I2's p orbital along the axis of Vzz holds 1.55 electrons, and the two across it 1.89 each on average. These counts move charge from anions to cations, so they compare only between sites with like neighbours, and to about 0.03 electron. In our tests such counts followed large changes of a gradient, but not always those of about 10%.", "The remaining notes are on the crystal's structure and ground state.", "In r²SCAN+rVV10, a gap as narrow as this crystal's is often half the real one, or less."]}, "run_times": {"this_property": ["r²SCAN+rVV10 single point with electric field gradients (10 atoms, 98 k-points): 56 s on 4 vCPUs (Intel Xeon).", "r²SCAN+rVV10 single point (10 atoms, 98 k-points): 84 s on 4 vCPUs (Intel Xeon).", "Together these used 9.3 vCPU-minutes."]}}